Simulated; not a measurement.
{"formula": "Bi3Se4", "space_group": "C2/m", "property": "plasma frequency and Fermi velocity", "method": {"name": "r²SCAN+rVV10", "program": "The DFT code and BoltzTraP2 26.3.1", "known_error": "In our tests on 28 metals, its plasma frequencies missed the measured ones by 13% in the median and were mostly too high, most of all in the magnets Fe and FeSn, at 1.7 and 2.6 times the measured."}, "notes": ["BoltzTraP2 interpolated the bands from 796 irreducible k-points. The sums over the Fermi surface are at 300 K, without spin–orbit coupling. The plasma frequency is Drude's, unscreened. All electrons are taken to have one mean free path λ, which isn't calculated. Correlations that make electrons heavier are left out."], "caution": "The crystal's structure or ground state is in some doubt; see the notes after the results.", "structure": {"cell": {"a": 15.53, "b": 4.094, "c": 7.39, "beta": 113.22}, "sites": [["Bi", "2a", 0, 0, 0], ["Bi", "4i", 0.2677, 0, 0.2816], ["Se", "4i", 0.1259, 0, 0.4535], ["Se", "4i", 0.3703, 0, 0.019]], "relaxed_in": "r²SCAN+rVV10", "starting_structure": "a calculated one from the Alexandria database"}, "values": {"plasma_frequency_eV": 2.79, "rms_fermi_velocity_1e5_m_per_s": 5.51, "resistivity_times_mean_free_path_1e-16_ohm_m2": 36.4, "lowest_plasma_frequency_eV": 1.45, "highest_plasma_frequency_eV": 3.27, "resistivity_times_mean_free_path_along_best_axis_1e-16_ohm_m2": 26.2, "resistivity_times_mean_free_path_along_worst_axis_1e-16_ohm_m2": 113}, "ground_state": {"method": "r²SCAN+rVV10", "program": "dft", "energy_above_hull_meV_per_atom": 110, "magnetic_order": "none"}, "notes_on_the_results": {"notes": ["The plasma frequency is 3.27 eV along b, 3.26 at 30° from [101] and 1.45 at 11° from [10−1], with a root mean square of 2.79. On their own k-mesh, these sums have 0.30 states per eV and atom at the Fermi level.", "The resistivity times λ is 26.2 × 10⁻¹⁶ Ω m² along b, 28.3 at 28° from [101] and 113 at 13° from [10−1], with a harmonic mean of 36.4.", "The remaining notes are on the crystal's structure and ground state.", "Another structure of this formula, one from Alexandria in space group R-3m, lies 34 meV per atom below the crystal.", "Spin–orbit coupling takes the ground state's density of states at the Fermi level from 0.31 to 0.42 per eV per atom."]}, "run_times": {"this_property": ["r²SCAN+rVV10 single point with band energies, 5 runs (7 atoms, 240 k-points): from 9 s (bands at 112 k-points) to 20 s (bands at 796 k-points) on 16 vCPUs (AMD EPYC), summing to 75 s.", "BoltzTraP2, band interpolation and Boltzmann transport, 3 runs (7 atoms, 2 bands): from 3 s (112 irreducible k-points) to 5 s (796 irreducible k-points) on 4 vCPUs (AMD EPYC), summing to 11 s.", "Together these used 21 vCPU-minutes."]}}